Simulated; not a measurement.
{"material": "amorphous SiO₂/largely crystalline HfO₂ with an oxide layer of 50% Be and 50% V, at 10.9×10¹⁴ cations/cm²", "family": "thinner and thicker dipole layers between amorphous silica and largely crystalline hafnia", "design": {"dopant": "V", "codopant": "Be", "share": 50, "cations": 12}, "added_cations_1e14_per_cm2": {"Be": 5.44, "V": 5.44}, "method": "Learned potentials made this structure. NEP89 quenched the two films, and PET-MAD relaxed them, and then, with every mass set to 25 u, melted the middle of the stack at 5000 K, held it at 3200 K for 4.5 ps, cooled it to 1400 K in 9 ps and then to 100 K, and relaxed it. r²SCAN at 500 eV (PAW, Γ point, dipole correction) then relaxed it for up to 12 steps, towards 0.12 eV/Å. Atoms tagged 0 stayed where the potentials put them, and those tagged 2 moved as one body. The undoped stacks' and crystalline oxides' values were calculated beforehand in the DFT code, with the same PAW files. A threshold shift is the vacuum step of a blank, which is the same stack with a layer of HfO₂, less this stack's. The blank's layer has as many cations as this one. What HSE06 adds to the blank is taken from a blank with eight. No cell was tested for whether bonds still join the silica to the hafnia.", "check_against_measurements": "At this dose the method failed its check. With La, Al and Y, mean shifts from the blank were 0.37 V off, where predicting no shift gives 0.29, though the three came out in the measured order. From the stack with no layer, which wasn't the check's zero, they were 0.20 V off. The measured values were interpolated or scaled from other doses, and the other elements and quantities are unchecked at this one. No measured shift was compared for Be. No measured shift was compared for V.", "limits": "There is no silicon channel, gate metal or fixed charge, and the layer was put at the interface by hand. The potentials have no explicit long-range electrostatics. PET-MAD's energies favour large dipoles more than r²SCAN's do, so it probably exaggerates differences between layers. The slab's free faces can set its gap. The melt's height is fixed by an assumed volume for each oxide, which the added thickness mostly repeats.", "note": "This is one small glass. Its step scatters from glass to glass by 0.6 to 1.2 V, depending on the layer, so only the mean of many is a prediction. A state's shares are as the DFT code divides it among the atoms, and another division would give other shares.", "zero_of_the_shifts": "The blank only adds HfO₂ to HfO₂, which should shift nothing, yet its vacuum step lies 0.41 ± 0.05 V from that of the stack with no layer, for an unknown cause. So the zero of these shifts is unsure by about that much, and those from the blank were mostly more negative than the measured ones. This layer's mean shift is negative from the blank and positive from the stack with no layer, so the calculation doesn't show which way it moves a threshold.", "threshold_shift_of_all_cells_V": {"mean": -0.042, "standard_error": 0.078, "cells": 124, "mean_from_the_stack_with_no_layer": 0.357}, "r2SCAN": {"vacuum_step_hafnia_less_silica_eV": -1.315, "slab_gap_eV": 1.856, "highest_filled_state_shares": {"O": 0.93, "Si": 0.0, "Hf": 0.04, "V": 0.01, "Be": 0.02}, "lowest_empty_state_shares": {"O": 0.27, "Si": 0.01, "Hf": 0.0, "V": 0.71, "Be": 0.0}, "threshold_shift_V": -1.476, "largest_force_left_eV_per_angstrom": 0.087, "dopants": {"Be": {"effective_coordination_number": 3.39, "oxygen_bond_angstrom": 1.598, "share_of_its_oxygens_on_Si": 0.19, "share_of_its_oxygens_on_Hf": 0.38}, "V": {"effective_coordination_number": 3.8, "oxygen_bond_angstrom": 1.706, "share_of_its_oxygens_on_Si": 0.27, "share_of_its_oxygens_on_Hf": 0.27}}, "Si_O_Si_bridges": 43, "oxygens_on_one_Si": 10, "O_O_bonds": 0}, "structure_from_the_learned_potentials": {"cell_angstrom": [10.5, 10.5, 30.0], "elements": "O O O O O O Si O O O O Si O Si O O O O O O Si Si O O O Si O O Si Si O O Si O O O Si Si O O O Si O Si O Si O O O O O Si Si Si O O Si Si O Si O Si O Si O O O Si O O O Si O Hf Hf O O Hf O Hf Hf O O Hf O O Hf O O O O O Hf Hf Hf O O O O O O Hf O Hf O O O Hf O Hf O Hf Hf Hf O O Hf O O O O O O Hf O O O O O O O O Hf O O O Hf Hf O O Hf Hf O O O O V Be Be O Be O V Be V O O O Be V O O O O O O O Be O O O V O O V O O", "tags": "011100101001001010101011100101000010110010110100011001110010010011011101122211221122222221111111222122221222111221111121211112221121122121222111111111111111111111111111111111111", "positions_angstrom": [[5.513, 0.102, 5.639], [9.641, 0.476, 9.76], [10.493, 7.265, 12.404], [5.954, 7.041, 10.616], [1.048, 9.253, 6.402], [4.401, 6.578, 8.527], [4.301, 3.784, 9.781], [0.268, 1.223, 5.598], [3.011, 0.983, 10.038], [9.171, 1.807, 7.584], [7.974, 6.078, 5.47], [5.043, 0.477, 13.717], [6.774, 4.021, 6.448], [9.333, 6.546, 8.211], [4.836, 2.611, 10.799], [2.059, 8.61, 8.716], [9.071, 8.857, 10.996], [5.366, 3.629, 8.53], [9.558, 6.576, 9.807], [2.837, 3.448, 9.089], [4.998, 7.756, 9.509], [8.251, 4.642, 6.248], [1.762, 4.948, 12.47], [8.111, 6.493, 11.922], [4.262, 0.384, 12.282], [6.03, 10.327, 8.653], [4.247, 4.987, 6.485], [5.868, 0.27, 10.208], [10.263, 1.562, 8.736], [2.271, 8.472, 10.302], [8.074, 7.434, 7.657], [4.642, 2.486, 6.231], [9.298, 1.867, 5.964], [9.106, 3.44, 5.526], [9.869, 0.557, 12.338], [2.879, 0.58, 6.138], [4.484, 1.004, 10.806], [2.92, 5.878, 11.783], [4.71, 0.629, 8.112], [7.489, 8.835, 5.543], [8.797, 1.501, 14.651], [4.408, 0.924, 6.522], [2.098, 6.963, 10.862], [9.303, 1.857, 13.13], [7.22, 0.104, 7.599], [1.462, 3.417, 12.871], [5.75, 8.758, 8.416], [9.016, 5.047, 7.638], [2.831, 7.26, 6.582], [2.057, 2.575, 11.643], [1.152, 9.492, 10.981], [1.318, 0.357, 6.518], [1.547, 7.996, 7.309], [2.077, 2.353, 10.044], [10.379, 3.064, 13.075], [3.933, 5.036, 10.766], [7.268, 7.373, 6.223], [4.265, 6.544, 6.905], [6.261, 9.984, 13.843], [5.257, 3.793, 6.917], [1.049, 0.831, 8.055], [6.51, 6.478, 12.041], [5.643, 7.14, 6.263], [7.098, 10.354, 5.988], [2.162, 2.934, 14.24], [3.911, 8.657, 10.36], [0.276, 7.023, 7.591], [10.112, 10.1, 11.031], [6.154, 7.385, 13.34], [0.504, 2.653, 9.645], [8.124, 0.929, 5.326], [9.327, 7.276, 11.245], [2.114, 10.013, 20.898], [0.473, 1.906, 24.243], [0.474, 7.161, 24.242], [5.726, 3.059, 24.665], [7.955, 2.58, 12.443], [4.257, 0.395, 17.001], [9.227, 8.311, 24.666], [9.224, 9.746, 23.138], [0.545, 0.95, 20.432], [9.31, 9.988, 21.032], [2.218, 8.309, 24.668], [7.473, 7.162, 24.247], [7.473, 0.657, 22.657], [3.973, 0.657, 22.655], [2.224, 4.495, 23.145], [5.724, 8.31, 24.674], [9.224, 5.868, 24.615], [5.722, 4.712, 21.093], [5.656, 9.919, 20.994], [2.182, 5.187, 21.002], [5.56, 8.595, 19.16], [2.22, 9.025, 19.053], [7.415, 0.624, 20.604], [8.98, 7.148, 20.464], [7.477, 3.383, 22.85], [3.973, 5.908, 22.66], [0.476, 5.9, 22.662], [9.191, 7.871, 17.507], [0.475, 3.374, 22.853], [3.973, 7.159, 24.246], [5.72, 0.619, 24.612], [2.222, 9.744, 23.137], [0.392, 2.277, 18.885], [0.473, 8.624, 22.843], [2.226, 5.867, 24.616], [5.725, 4.5, 23.141], [2.702, 2.036, 17.053], [4.222, 1.11, 20.442], [5.867, 7.153, 20.558], [5.723, 9.747, 23.142], [9.227, 4.497, 23.144], [7.38, 5.857, 20.61], [6.173, 6.972, 17.933], [9.245, 4.628, 20.978], [2.027, 3.464, 18.481], [3.611, 7.525, 19.417], [2.221, 3.056, 24.673], [7.887, 5.558, 16.606], [3.974, 3.382, 22.856], [4.718, 6.832, 15.586], [2.435, 9.664, 17.071], [4.09, 5.804, 20.497], [5.984, 1.966, 20.647], [9.222, 0.616, 24.61], [3.974, 8.63, 22.857], [0.473, 0.65, 22.658], [0.533, 3.317, 16.498], [8.958, 1.942, 20.344], [7.472, 5.909, 22.662], [0.4, 4.768, 18.92], [9.383, 8.75, 19.333], [9.224, 3.058, 24.67], [5.722, 5.868, 24.615], [5.562, 4.395, 17.308], [7.474, 1.913, 24.24], [0.346, 5.975, 20.53], [7.473, 8.631, 22.856], [2.222, 0.614, 24.609], [3.972, 1.909, 24.241], [9.237, 3.47, 19.075], [2.415, 2.07, 20.2], [0.798, 7.64, 19.531], [5.564, 2.096, 13.517], [7.116, 7.987, 15.624], [6.617, 3.378, 13.233], [7.02, 8.678, 14.1], [1.458, 9.832, 15.849], [4.052, 0.455, 14.99], [4.759, 6.94, 13.991], [4.45, 4.276, 14.824], [4.334, 5.126, 16.168], [5.744, 7.762, 16.544], [10.168, 7.963, 13.999], [9.705, 6.638, 15.039], [8.38, 2.622, 17.364], [2.85, 4.808, 16.943], [6.736, 5.441, 17.749], [1.536, 2.266, 15.758], [4.784, 1.874, 18.396], [8.752, 8.812, 13.878], [3.768, 6.58, 12.925], [7.474, 9.596, 19.159], [7.262, 3.661, 14.79], [5.286, 9.168, 17.14], [6.197, 4.882, 12.4], [4.925, 3.411, 18.388], [0.861, 0.737, 15.548], [0.914, 8.767, 14.81], [7.59, 4.775, 18.949], [7.701, 2.228, 15.875], [4.021, 10.115, 19.062], [6.389, 1.32, 16.178], [8.449, 7.043, 16.215], [0.374, 10.103, 18.933], [3.859, 4.208, 19.246]]}, "structure_after_r2SCAN": {"cell_angstrom": [10.5, 10.5, 30.0], "elements": "O O O O O O Si O O O O Si O Si O O O O O O Si Si O O O Si O O Si Si O O Si O O O Si Si O O O Si O Si O Si O O O O O Si Si Si O O Si Si O Si O Si O Si O O O Si O O O Si O Hf Hf O O Hf O Hf Hf O O Hf O O Hf O O O O O Hf Hf Hf O O O O O O Hf O Hf O O O Hf O Hf O Hf Hf Hf O O Hf O O O O O O Hf O O O O O O O O Hf O O O Hf Hf O O Hf Hf O O O O V Be Be O Be O V Be V O O O Be V O O O O O O O Be O O O V O O V O O", "tags": "011100101001001010101011100101000010110010110100011001110010010011011101122211221122222221111111222122221222111221111121211112221121122121222111111111111111111111111111111111111", "positions_angstrom": [[5.513, 0.102, 5.639], [9.65, 0.458, 9.74], [10.557, 7.263, 12.356], [6.012, 7.028, 10.562], [1.048, 9.253, 6.402], [4.401, 6.578, 8.527], [4.303, 3.784, 9.774], [0.268, 1.223, 5.598], [3.009, 0.971, 10.012], [9.171, 1.807, 7.584], [7.974, 6.078, 5.47], [5.088, 0.478, 13.642], [6.774, 4.021, 6.448], [9.333, 6.546, 8.211], [4.835, 2.606, 10.782], [2.059, 8.61, 8.716], [9.095, 8.856, 10.982], [5.366, 3.629, 8.53], [9.566, 6.565, 9.8], [2.837, 3.448, 9.089], [5.014, 7.748, 9.5], [8.251, 4.642, 6.248], [1.784, 4.956, 12.431], [8.162, 6.491, 11.924], [4.268, 0.366, 12.24], [6.03, 10.327, 8.653], [4.247, 4.987, 6.485], [5.881, 0.279, 10.2], [10.263, 1.562, 8.736], [2.292, 8.467, 10.292], [8.074, 7.434, 7.657], [4.642, 2.486, 6.231], [9.298, 1.867, 5.964], [9.106, 3.44, 5.526], [9.927, 0.568, 12.304], [2.879, 0.58, 6.138], [4.482, 1.003, 10.775], [2.937, 5.887, 11.75], [4.71, 0.629, 8.112], [7.489, 8.835, 5.543], [8.858, 1.501, 14.594], [4.408, 0.924, 6.522], [2.113, 6.947, 10.808], [9.36, 1.869, 13.078], [7.22, 0.104, 7.599], [1.508, 3.429, 12.839], [5.75, 8.758, 8.416], [9.016, 5.047, 7.638], [2.831, 7.26, 6.582], [2.085, 2.566, 11.623], [1.179, 9.487, 10.977], [1.318, 0.357, 6.518], [1.547, 7.996, 7.309], [2.082, 2.343, 10.03], [10.43, 3.075, 13.059], [3.958, 5.041, 10.752], [7.268, 7.373, 6.223], [4.265, 6.544, 6.905], [6.32, 9.996, 13.762], [5.257, 3.793, 6.917], [1.049, 0.831, 8.055], [6.559, 6.474, 11.989], [5.643, 7.14, 6.263], [7.098, 10.354, 5.988], [2.25, 2.971, 14.191], [3.932, 8.643, 10.36], [0.276, 7.023, 7.591], [10.142, 10.096, 11.009], [6.177, 7.404, 13.259], [0.505, 2.645, 9.649], [8.124, 0.929, 5.326], [9.363, 7.278, 11.231], [2.212, 10.049, 20.769], [0.569, 1.949, 24.102], [0.57, 7.204, 24.1], [5.822, 3.102, 24.523], [8.01, 2.573, 12.378], [4.357, 0.427, 16.917], [9.323, 8.353, 24.524], [9.32, 9.788, 22.996], [0.634, 0.981, 20.304], [9.404, 10.029, 20.896], [2.314, 8.351, 24.526], [7.569, 7.205, 24.105], [7.569, 0.699, 22.515], [4.069, 0.699, 22.513], [2.32, 4.538, 23.003], [5.82, 8.353, 24.532], [9.32, 5.911, 24.473], [5.824, 4.756, 20.95], [5.751, 9.956, 20.856], [2.275, 5.211, 20.841], [5.658, 8.636, 19.044], [2.316, 9.059, 18.926], [7.507, 0.67, 20.467], [9.077, 7.188, 20.329], [7.573, 3.426, 22.708], [4.069, 5.95, 22.518], [0.572, 5.942, 22.52], [9.242, 7.88, 17.401], [0.571, 3.416, 22.711], [4.069, 7.201, 24.104], [5.816, 0.661, 24.47], [2.318, 9.786, 22.995], [0.495, 2.338, 18.794], [0.569, 8.666, 22.702], [2.322, 5.909, 24.474], [5.821, 4.542, 22.999], [2.784, 2.067, 17.001], [4.319, 1.144, 20.331], [5.964, 7.197, 20.434], [5.819, 9.79, 23.0], [9.323, 4.54, 23.002], [7.472, 5.9, 20.467], [6.265, 6.974, 17.818], [9.343, 4.666, 20.838], [2.121, 3.528, 18.399], [3.706, 7.558, 19.288], [2.317, 3.098, 24.531], [7.987, 5.556, 16.479], [4.07, 3.424, 22.714], [4.767, 6.861, 15.501], [2.533, 9.695, 16.958], [4.192, 5.844, 20.361], [6.074, 2.002, 20.548], [9.318, 0.659, 24.468], [4.07, 8.673, 22.715], [0.569, 0.692, 22.516], [0.616, 3.36, 16.422], [9.047, 1.979, 20.214], [7.568, 5.952, 22.52], [0.483, 4.834, 18.777], [9.482, 8.795, 19.204], [9.32, 3.101, 24.528], [5.818, 5.911, 24.473], [5.662, 4.404, 17.156], [7.57, 1.955, 24.098], [0.436, 6.024, 20.392], [7.569, 8.673, 22.714], [2.318, 0.656, 24.467], [4.068, 1.951, 24.099], [9.339, 3.518, 18.962], [2.518, 2.11, 20.086], [0.89, 7.689, 19.411], [5.62, 2.088, 13.429], [7.163, 7.982, 15.516], [6.667, 3.374, 13.154], [7.058, 8.683, 14.026], [1.569, 9.882, 15.743], [4.108, 0.483, 14.916], [4.788, 6.98, 13.915], [4.556, 4.327, 14.663], [4.426, 5.141, 16.034], [5.818, 7.767, 16.454], [10.272, 7.985, 13.944], [9.83, 6.652, 14.983], [8.469, 2.632, 17.27], [2.945, 4.81, 16.792], [6.829, 5.455, 17.617], [1.623, 2.299, 15.703], [4.917, 1.906, 18.282], [8.836, 8.8, 13.847], [3.767, 6.621, 12.881], [7.57, 9.633, 19.028], [7.321, 3.652, 14.704], [5.379, 9.184, 17.031], [6.243, 4.876, 12.325], [5.044, 3.439, 18.266], [0.938, 0.775, 15.474], [1.027, 8.808, 14.716], [7.674, 4.796, 18.818], [7.771, 2.23, 15.8], [4.113, 10.149, 18.949], [6.466, 1.313, 16.096], [8.523, 7.054, 16.098], [0.47, 10.152, 18.8], [3.978, 4.246, 19.106]]}, "run_times": ["melt and quench of 2 cells with the learned potential PET-MAD, 64 runs (177 atoms): 2,160 to 5,797 s each on 4 vCPUs (AMD EPYC, Intel Xeon).", "r²SCAN relaxation, 128 runs (177 atoms): 133 to 955 s each on 16 vCPUs (AMD EPYC, Intel Xeon).", "HSE06 single point, 4 runs (177 atoms): 702 to 1,275 s each on 16 vCPUs (AMD EPYC, Intel Xeon)."]}